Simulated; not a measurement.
{"property": "hyperfine couplings of a paramagnetic defect, as ESR and ENDOR would see them", "host": "wurtzite GaN", "formula": "GaN", "defect": "B on a site of Ga next to an interstitial N", "symbol": "B_Ga–N_i", "charge": 1, "spin_S": "1", "method": "Every coupling is calculated by DFT, and not measured, in the plane-wave PAW program VASP 6.6.1 (a patched build), with the tensors as in Szász, Hornos, Marsman and Gali (Phys. Rev. B 88, 075202). Each is under its method's name: the screened hybrid HSE06; DD-PBE0, an unscreened hybrid with a share of 1/ε∞ = 0.184 of exact exchange (with ε∞ from r²SCAN in our DFT code); the meta-GGA r²SCAN; or the GGA PBEsol. With less exact exchange a trapped carrier tends to spread further. The cell has 156 sites, on r²SCAN's lattice from our DFT code, with the Γ point alone, a cutoff of 405 eV and the PAW files B, Ga_d_GW and N. The starting structure and the spin came from an earlier search over sites, shapes and spins, in r²SCAN and HSE06 in our DFT code. HSE06 relaxed it at that spin, aiming at forces under 0.05 eV/Å. Each method was then made self-consistent at that one structure and spin, from HSE06's orbitals. To show the one k-point's error, which is probably smaller in the hybrids, PBEsol was also run on a 2×2×2 Monkhorst–Pack mesh. The contact term includes VASP's perturbative term for the core's polarisation at B and N, which VASP finds with a GGA's potential in every method. It leaves out the frozen core's polarisation at Ga. The calculation is scalar-relativistic, with no spin–orbit coupling, and so has no g shift and no orbital term. It has no vibrations either. Nuclear spins, moments and abundances are from EasySpin's table, after Stone (IAEA INDC(NDS)-0658 and 0650).", "lab_check": "For nuclei other than transition-metal guests' own, the method passed its check against 73 measured couplings of 45 centres: HSE06's median error in a coupling's size was 7%, with 65 within 30%. DD-PBE0's was 7%, r²SCAN's 10% and PBEsol's 19%. HSE06's median error in 16 measured quadrupole couplings' sizes was 8%, and 58 of 71 centres had the point group of their source's model. Signs weren't checked, and many of the measured values were read from abstracts or from others' tables. Another 8 measured centres have no finished calculation.", "known_error": "In tests in HSE06 on a few centres, the largest coupling of the atom with the most spin changed by up to 7% in a cell twice as large (5 centres, in SiC, AlN, Si₃N₄ and HfO₂), by up to 3% with a higher cutoff and finer grids (9 centres), and by under 1% when relaxed further (10). In the first two of those tests, weaker couplings changed by up to 11% and 6%. All of those were at the Γ point. For five more centres in smaller cells of InGaZnO₄, In₂O₃ and ZnO, three of them at a mean-value point, the higher cutoff and finer grids changed none by over 4%. In narrower gaps the spin reaches further, and the errors are larger: for Se⁺ in Si, in PBEsol, 512 sites on a mesh changed the nearest Si's coupling by about 20%, and a weaker one by over a factor of two. Each PAW file was tested on a few small radicals or free ions, against all-electron X2C in PySCF in the same functional, with the coupling's operator by our own code. Each isotope below has VASP's error in a for the worst test with s-like spin, and for the worst with pure p or d spin, whose a comes from polarisation alone, where there was such a test. Those errors are percentages of the all-electron HSE06 value, and a positive one lies on the side away from zero. With p or d spin, much of r²SCAN's and PBEsol's difference from HSE06 in a is this error in the core's treatment, so b and the atoms' spins compare the functionals more fairly. The field gradients weren't tested in that way. Quadrupole couplings of B, Zn, Ga, Ge and In may be somewhat off.", "definitions": "Couplings are for H = S·A·I, with the state's whole spin S, and include the sign of the isotope's magnetic moment. The isotropic part a is the contact term. The axial part b is half of the dipolar principal value of largest size, so an axial tensor has a + 2b along its axis and a − b across it. At g = 2, 28.0 MHz splits a line by 1 mT. Vzz is the electric field gradient's principal value of largest size, and η is |Vxx − Vyy|/|Vzz|. In the methods other than HSE06, b and Vzz are from the principal values whose axes lie nearest to HSE06's. An atom's spin is the net spin, in electrons, of all the space that is nearer to it than to any other atom, so a vacancy's is shared among its neighbours. The parts by angular momentum are those within its PAW sphere, which misses much of a diffuse orbital and can take in some of a neighbour's. Places are in Å from the defect's middle. They and the axes are in the Cartesian frame of the primitive cell below. A small v is a vacancy.", "structure_in_HSE06": {"in_words": "One B lies on a 4-fold site of Ga, with 4 N at 1.60 to 1.65 Å. One N lies 0.76 Å from a 4-fold site of N, with 1 N at 1.27 Å, 1 B at 1.61 Å and 1 Ga at 2.12 Å. Those two atoms are 1.61 Å apart. Of the host's other atoms, these have drawn apart: Ga–N from 1.95 to 2.58 Å.", "atoms_as_element_x_y_z_spin": ["B 1.14 -0.66 0.37 0.06", "N -0.07 0.04 -0.44 0.83", "N -1.07 0.62 0.07 0.76", "N 2.37 0.22 -0.17 0.03", "N 0.99 -2.16 -0.17 0.03", "N 0.92 -0.53 2.01 0.00", "Ga -0.63 0.37 -2.46 0.02"]}, "spin_on_all_atoms_by_element": {"HSE06": {"B": 0.06, "Ga": 0.11, "N": 1.83}, "DD-PBE0": {"B": 0.06, "Ga": 0.12, "N": 1.82}, "r²SCAN": {"B": 0.05, "Ga": 0.12, "N": 1.83}, "PBEsol": {"B": 0.06, "Ga": 0.16, "N": 1.78}, "PBEsol on the mesh": {"B": 0.06, "Ga": 0.16, "N": 1.78}}, "isotopes": {"¹⁴N": {"I": "1", "γ/2π_MHz/T": 3.078, "Q_barn": 0.02044, "natural_abundance_percent": 99.632, "tests_on_radicals": {"with s-like spin": {"all_electron_a_in_HSE06_MHz": 127, "VASP's_error_percent": {"HSE06": 2, "r²SCAN": 13, "PBEsol": 5}}, "with pure p spin": {"all_electron_a_in_HSE06_MHz": 26.2, "VASP's_error_percent": {"HSE06": 6, "r²SCAN": 67, "PBEsol": 22}}, "VASP's_error_in_b_in_HSE06_percent": 3}}, "¹¹B": {"I": "3/2", "γ/2π_MHz/T": 13.663, "Q_barn": 0.04059, "natural_abundance_percent": 80.1, "tests_on_radicals": {"with s-like spin": {"all_electron_a_in_HSE06_MHz": 375, "VASP's_error_percent": {"HSE06": 1, "r²SCAN": 2, "PBEsol": 4}}, "with pure p spin": {"all_electron_a_in_HSE06_MHz": -22.0, "VASP's_error_percent": {"HSE06": 99, "r²SCAN": -81, "PBEsol": 5}}, "VASP's_error_in_b_in_HSE06_percent": 2}}, "⁶⁹Ga": {"I": "3/2", "γ/2π_MHz/T": 10.248, "Q_barn": 0.171, "natural_abundance_percent": 60.108, "tests_on_radicals": {"with s-like spin": {"all_electron_a_in_HSE06_MHz": 1783, "VASP's_error_percent": {"HSE06": -1, "r²SCAN": -3, "PBEsol": 0}}, "with pure p spin": {"all_electron_a_in_HSE06_MHz": -310, "VASP's_error_percent": {"HSE06": 22, "r²SCAN": 31, "PBEsol": 5}}, "VASP's_error_in_b_in_HSE06_percent": -2}}}, "about_the_shells": "No symmetry was imposed on the runs. The approximate point group has those of the crystal's operations that keep the nearby atoms within 0.07 Å (0.2 Å in a flexible network, if its bonds match), and the main spins and their couplings within 15%, in HSE06 or on a mesh if one was run. Spins and tensors are averaged over it, since the supercell and its k-point often have less symmetry than the defect. Where they split like nuclei by more than that, the group found is too low. A shell is the nuclei of one element that lie about as far from the defect's middle and whose principal values match within about 5% of the largest, by symmetry or by chance. Its values are their mean, and its place, neighbours and axis are those of one of them. Only the defect's own atoms, those with the most spin and the most strongly coupled are given, and none that lies nearly as close to the defect's image in the next cell. The values are for one frozen structure, whose spin can be gathered on fewer atoms than ESR finds. A real centre that hops or tunnels between like distortions shows their average, and one on another of the host's sites may differ.", "approximate_point_group": "Cs", "shells": [{"nucleus": "¹⁴N", "count": 1, "role": "the defect's own and the one with the most spin in HSE06", "place_Å": "-0.07 0.04 -0.44", "neighbours": "1 N at 1.27 Å, 1 B at 1.61 Å and 1 Ga at 2.12 Å", "spin_on_each_atom": {"HSE06": 0.826, "DD-PBE0": 0.812, "r²SCAN": 0.805, "PBEsol": 0.755, "PBEsol on the mesh": 0.755}, "spin_in_its_sphere_in_HSE06": {"s": 0.022, "p": 0.568}, "isotropic_a_MHz": {"HSE06": 17.9, "DD-PBE0": 15.8, "r²SCAN": 28.3, "PBEsol": 11.4, "PBEsol on the mesh": 11.5}, "core's_part_of_a_in_HSE06_MHz": -23.0, "axial_b_MHz": {"HSE06": 13.8, "DD-PBE0": 13.4, "r²SCAN": 13.8, "PBEsol": 11.7, "PBEsol on the mesh": 11.7}, "principal_values_in_HSE06_MHz": [45.6, 14.1, -5.98], "axis_of_b_in_HSE06": "0.50 0.87 0.00", "quadrupole_coupling_eQVzz/h_MHz": {"HSE06": 0.79, "DD-PBE0": 0.82, "r²SCAN": 0.91, "PBEsol": 0.87, "PBEsol on the mesh": 0.85}, "η_in_HSE06": 0.13}, {"nucleus": "¹⁴N", "count": 1, "role": "the defect's own", "place_Å": "-1.07 0.62 0.07", "from_the_nearest_atom_with_the_most_spin_Å": 1.27, "neighbours": "1 N at 1.27 Å and 2 Ga at 1.96 Å", "spin_on_each_atom": {"HSE06": 0.759, "DD-PBE0": 0.747, "r²SCAN": 0.739, "PBEsol": 0.695, "PBEsol on the mesh": 0.695}, "spin_in_its_sphere_in_HSE06": {"s": 0.017, "p": 0.507}, "isotropic_a_MHz": {"HSE06": 11.6, "DD-PBE0": 9.97, "r²SCAN": 22.2, "PBEsol": 6.78, "PBEsol on the mesh": 6.74}, "core's_part_of_a_in_HSE06_MHz": -20.6, "axial_b_MHz": {"HSE06": 12.6, "DD-PBE0": 12.2, "r²SCAN": 12.4, "PBEsol": 10.4, "PBEsol on the mesh": 10.5}, "principal_values_in_HSE06_MHz": [36.8, -9.68, 7.74], "axis_of_b_in_HSE06": "0.29 -0.17 0.94", "quadrupole_coupling_eQVzz/h_MHz": {"HSE06": 0.97, "DD-PBE0": 0.97, "r²SCAN": 1.05, "PBEsol": 0.93, "PBEsol on the mesh": 0.91}, "η_in_HSE06": 0.69}, {"nucleus": "¹¹B", "count": 1, "role": "the defect's own", "place_Å": "1.14 -0.66 0.37", "from_the_nearest_atom_with_the_most_spin_Å": 1.61, "neighbours": "4 N at 1.60 to 1.65 Å", "spin_on_each_atom": {"HSE06": 0.055, "DD-PBE0": 0.057, "r²SCAN": 0.054, "PBEsol": 0.059, "PBEsol on the mesh": 0.059}, "spin_in_its_sphere_in_HSE06": {"s": 0.008, "p": 0.035}, "isotropic_a_MHz": {"HSE06": 16.4, "DD-PBE0": 16.7, "r²SCAN": 18.0, "PBEsol": 16.6, "PBEsol on the mesh": 17.3}, "core's_part_of_a_in_HSE06_MHz": -2.6, "axial_b_MHz": {"HSE06": 5.04, "DD-PBE0": 5.04, "r²SCAN": 5.02, "PBEsol": 4.81, "PBEsol on the mesh": 4.8}, "principal_values_in_HSE06_MHz": [26.5, 11.5, 11.2], "axis_of_b_in_HSE06": "0.81 -0.47 0.36", "quadrupole_coupling_eQVzz/h_MHz": {"HSE06": 1.04, "DD-PBE0": 1.02, "r²SCAN": 0.98, "PBEsol": 0.88, "PBEsol on the mesh": 0.87}, "η_in_HSE06": 0.52}, {"nucleus": "⁶⁹Ga", "count": 2, "place_Å": "-0.77 2.52 0.48", "from_the_nearest_atom_with_the_most_spin_Å": 2.74, "neighbours": "4 N at 1.90 to 1.96 Å", "spin_on_each_atom": {"HSE06": 0.032, "DD-PBE0": 0.034, "r²SCAN": 0.033, "PBEsol": 0.039, "PBEsol on the mesh": 0.039}, "spin_in_its_sphere_in_HSE06": {"s": 0.006, "p": 0.024, "d": 0.012}, "isotropic_a_MHz": {"HSE06": 55.7, "DD-PBE0": 58.5, "r²SCAN": 66.6, "PBEsol": 72.3, "PBEsol on the mesh": 75.7}, "axial_b_MHz": {"HSE06": 10.8, "DD-PBE0": 11.1, "r²SCAN": 10.8, "PBEsol": 11.8, "PBEsol on the mesh": 11.7}, "principal_values_in_HSE06_MHz": [77.2, 45.0, 44.8], "axis_of_b_in_HSE06": "0.05 0.95 0.31", "quadrupole_coupling_eQVzz/h_MHz": {"HSE06": 44.4, "DD-PBE0": 44.0, "r²SCAN": 42.6, "PBEsol": 42.0, "PBEsol on the mesh": 41.9}, "η_in_HSE06": 0.15}, {"nucleus": "⁶⁹Ga", "count": 2, "place_Å": "4.08 -0.56 0.39", "from_the_nearest_atom_with_the_most_spin_Å": 4.27, "neighbours": "4 N at 1.93 to 1.96 Å", "spin_on_each_atom": {"HSE06": 0.007, "DD-PBE0": 0.008, "r²SCAN": 0.008, "PBEsol": 0.01, "PBEsol on the mesh": 0.01}, "spin_in_its_sphere_in_HSE06": {"s": 0.002, "p": 0.005, "d": 0.001}, "isotropic_a_MHz": {"HSE06": 19.1, "DD-PBE0": 20.5, "r²SCAN": 23.5, "PBEsol": 26.6, "PBEsol on the mesh": 26.9}, "axial_b_MHz": {"HSE06": 1.91, "DD-PBE0": 2.02, "r²SCAN": 2.21, "PBEsol": 2.45, "PBEsol on the mesh": 2.47}, "principal_values_in_HSE06_MHz": [22.9, 17.2, 17.1], "axis_of_b_in_HSE06": "0.82 -0.45 0.35", "quadrupole_coupling_eQVzz/h_MHz": {"HSE06": 7.04, "DD-PBE0": 7.0, "r²SCAN": 6.86, "PBEsol": 6.82, "PBEsol on the mesh": 6.72}, "η_in_HSE06": 0.3}, {"nucleus": "⁶⁹Ga", "count": 1, "place_Å": "-0.68 0.39 2.85", "from_the_nearest_atom_with_the_most_spin_Å": 3.37, "neighbours": "4 N at 1.96 to 2.03 Å", "spin_on_each_atom": {"HSE06": 0.003, "DD-PBE0": 0.003, "r²SCAN": 0.002, "PBEsol": 0.005, "PBEsol on the mesh": 0.005}, "spin_in_its_sphere_in_HSE06": {"s": -0.001, "p": -0.001, "d": 0.002}, "isotropic_a_MHz": {"HSE06": -11.9, "DD-PBE0": -11.3, "r²SCAN": -11.2, "PBEsol": -8.81, "PBEsol on the mesh": -9.3}, "axial_b_MHz": {"HSE06": 0.96, "DD-PBE0": 0.97, "r²SCAN": 0.98, "PBEsol": 1.03, "PBEsol on the mesh": 1.03}, "principal_values_in_HSE06_MHz": [-12.9, -12.7, -9.95], "axis_of_b_in_HSE06": "-0.27 0.16 0.95", "quadrupole_coupling_eQVzz/h_MHz": {"HSE06": -9.69, "DD-PBE0": -9.63, "r²SCAN": -9.51, "PBEsol": -9.32, "PBEsol on the mesh": -9.43}, "η_in_HSE06": 0.73}, {"nucleus": "⁶⁹Ga", "count": 1, "place_Å": "-0.63 0.37 -2.46", "from_the_nearest_atom_with_the_most_spin_Å": 2.12, "neighbours": "4 N at 1.89 to 2.12 Å", "spin_on_each_atom": {"HSE06": 0.017, "DD-PBE0": 0.018, "r²SCAN": 0.017, "PBEsol": 0.025, "PBEsol on the mesh": 0.025}, "spin_in_its_sphere_in_HSE06": {"p": 0.002, "d": 0.012}, "isotropic_a_MHz": {"HSE06": 2.3, "DD-PBE0": 4.25, "r²SCAN": 7.65, "PBEsol": 14.7, "PBEsol on the mesh": 12.8}, "axial_b_MHz": {"HSE06": 3.4, "DD-PBE0": 3.64, "r²SCAN": 3.38, "PBEsol": 4.19, "PBEsol on the mesh": 4.24}, "principal_values_in_HSE06_MHz": [9.09, -1.31, -0.89], "axis_of_b_in_HSE06": "0.23 -0.13 0.97", "quadrupole_coupling_eQVzz/h_MHz": {"HSE06": 67.8, "DD-PBE0": 67.5, "r²SCAN": 66.2, "PBEsol": 65.4, "PBEsol on the mesh": 65.5}, "η_in_HSE06": 0.19}, {"nucleus": "¹⁴N", "count": 1, "place_Å": "0.95 -0.55 -2.95", "from_the_nearest_atom_with_the_most_spin_Å": 2.77, "neighbours": "4 Ga at 1.89 to 1.94 Å", "spin_on_each_atom": {"HSE06": 0.042, "DD-PBE0": 0.044, "r²SCAN": 0.047, "PBEsol": 0.054, "PBEsol on the mesh": 0.054}, "spin_in_its_sphere_in_HSE06": {"s": 0.003, "p": 0.03}, "isotropic_a_MHz": {"HSE06": 4.4, "DD-PBE0": 4.46, "r²SCAN": 5.2, "PBEsol": 4.93, "PBEsol on the mesh": 4.8}, "core's_part_of_a_in_HSE06_MHz": -1.07, "axial_b_MHz": {"HSE06": 1.16, "DD-PBE0": 1.21, "r²SCAN": 1.29, "PBEsol": 1.4, "PBEsol on the mesh": 1.41}, "principal_values_in_HSE06_MHz": [6.71, 3.3, 3.19], "axis_of_b_in_HSE06": "-0.55 0.32 0.77", "quadrupole_coupling_eQVzz/h_MHz": {"HSE06": 0.48, "DD-PBE0": 0.47, "r²SCAN": 0.47, "PBEsol": 0.42, "PBEsol on the mesh": 0.42}, "η_in_HSE06": 0.0}], "zero_field_splitting": {"about": "It's for H = D(Sz² − S(S+1)/3) + E(Sx² − Sy²), and has only the electrons' magnetic dipole interaction, in one spin-polarised determinant. That leaves out spin–orbit coupling, which matters beside heavier atoms, or where two spins share one atom or a diatomic. It isn't corrected for spin contamination, which can change it by tens of per cent. A D or an E under about 150 MHz can be wholly the supercell's, and where E is near D/3, D's sign means little. Unless symmetry makes it zero, a small E beside a large D is rough, and is given only as a bound. It missed its check against 8 measured centres in diamond, SiC and h-BN: HSE06's median error in D's size was 42%, with 6 too large, and PBEsol's was 23%.", "D_MHz": {"HSE06": 16382, "DD-PBE0": 15862, "r²SCAN": 16437, "PBEsol": 13406}, "axis_in_HSE06": "0.83 -0.48 -0.29"}, "agreement_between_methods": {"about": "Each is against HSE06. The overlap is 1 − Σ|s − s′|/Σ(|s| + |s′|) over all atoms, and is 1 where their spins are the same. The counts and the mean are over the shells above that have a principal value of 5 MHz or more in HSE06, and the mean is of the changes' sizes, in the principal value whose axis lies nearest to that of HSE06's largest.", "DD-PBE0": {"overlap_of_the_atoms'_spins": 0.99, "shells_with_the_same_sign_of_a": "8 of 8", "same_strongest_shell": true, "mean_change_in_the_largest_principal_value_percent": 7}, "r²SCAN": {"overlap_of_the_atoms'_spins": 0.98, "shells_with_the_same_sign_of_a": "8 of 8", "same_strongest_shell": true, "mean_change_in_the_largest_principal_value_percent": 21}, "PBEsol": {"overlap_of_the_atoms'_spins": 0.93, "shells_with_the_same_sign_of_a": "8 of 8", "same_strongest_shell": true, "mean_change_in_the_largest_principal_value_percent": 38}}, "host_crystal": {"space_group": "P6_3mc", "primitive_cell_Å": ["3.1839 0.0000 0.0000", "-1.5920 2.7574 0.0000", "0.0000 0.0000 5.1846"], "supercell_matrix": [[3, -1, 1], [-2, -3, 2], [1, -2, -2]], "nearest_image_Å": 12.6}, "run_times": ["a rough start in PBEsol or PBEsol+U, an HSE06 relaxation, and the couplings in HSE06 and then in the three other methods, and in PBEsol on a mesh, in VASP (157 atoms): 14,861 s on 32 vCPUs (AMD EPYC)."]}